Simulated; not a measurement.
{"formula": "WFe2Pt9", "space_group": "P4/mmm", "property": "magnetic moments under pressure", "method": {"name": "r²SCAN, from cells of slightly less and more volume with the shape and atoms relaxed, at 0 K", "program": "dft", "known_error": "In our tests of r²SCAN on three strongly magnetic metals, the net moment's fall with pressure was within 12% of the measured one in two of them, but three times too small in YFe₂, and in 29 crystals whose d ln m/d ln V was 1 or more, another meta-GGA found no magnetic order in half, and typically differed by a factor of two in the rest."}, "notes": ["The values leave out spin–orbit coupling.", "The remaining notes are on the crystal's structure and ground state.", "r²SCAN puts the magnetic metals Cr, Fe and Co too low in energy beside many of their compounds, so one that has been made can seem unstable, most of all where that element is among its competing phases.", "r²SCAN can give a metal moments that are too large, or that the real one lacks, and can choose the wrong order."], "structure": {"cell": {"a": 3.908, "c": 11.707}, "sites": [["W", "1a", 0, 0, 0], ["Fe", "2g", 0, 0, 0.3415], ["Pt", "1c", 0.5, 0.5, 0], ["Pt", "2e", 0, 0.5, 0.5], ["Pt", "2h", 0.5, 0.5, 0.333], ["Pt", "4i", 0, 0.5, 0.1648]], "relaxed_in": "r²SCAN", "starting_structure": "a calculated one from the Alexandria database"}, "values": {"log_moment_slope_with_log_volume": 0.29, "hydrostatic_bulk_modulus_GPa": 257}, "ground_state": {"method": "r²SCAN", "program": "dft", "energy_above_hull_meV_per_atom": 25, "magnetic_order": "antiferromagnetic"}, "notes_on_the_results": {"notes": ["With 2% less and more volume (steps of 0.02 in ln V), and the shape and atoms relaxed, in the same magnetic order, the pressure changes by +5.41 and −4.86 GPa, which is a bulk modulus of 257 GPa. Each 1% of volume changes a by 0.33% and c by 0.34%.", "The integral of the spin density's size, which is 0.66 μB per atom, changes by −0.61% when squeezed and by +0.56% when stretched, so d ln m/d ln V is 0.29."]}, "run_times": {"this_property": ["r²SCAN relaxation in a fixed cell, 6 runs (24 atoms, 320 k-points, spin-polarised): from 2.9 min (2 steps) to 10 min (4 steps) on 16 vCPUs (Intel Xeon), summing to 34 min."]}}